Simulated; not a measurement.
{"formula": "Al7BN8", "space_group": "Cm", "property": "a dopant's or impurity's charge states, levels and formation energy", "of": {"defect": "Ag on Al's site", "site": ["Al", "4b", 0.3422, 0.2447, 0.1726]}, "series": ["Guests on Al's site in Al7BN8 (Cm)", "Ag on Al's site in different crystals"], "results": {"r²SCAN": {"method": {"name": "r²SCAN supercell at one k-point, searched from several starting structures in PBEsol, corrected for its size, and set against HSE06's band edges, with the energies of the states that are stable or nearly so from a larger supercell of 240 atoms", "program": "VASP 6.6.1 for the supercells and the alignment of the band edges, and our DFT code for the host's permittivities, gap in HSE06 and competing phases, with our own scripts for the search, the relaxations and the size correction", "known_error": "As it's run here, against 33 measured levels of 4d and 5d metals on a site (21 in Si or Ge), this method was 0.18 eV off on average, or 14% of the gap (35% at worst), and mostly too high, where guessing mid-gap is 26% off. Any that it didn't find in the gap (5) count as at its edge. That passed our mark. The tests of the method as it's run here weren't blind: the calculation, and our rules for which values count, were refined after results on those cases had been seen, though nothing was fitted to them. Localised holes have come out as much as 0.8 eV too deep, which for Zn in Ga₂O₃ was 108% of the measured depth. Formation energies were checked only for 8 interstitial 3d metals in Si, and were 0.43 eV (16%) from measured ones on average, and mostly too low.", "formation_energies": "They are VASP's, all lowered by 0.04 eV, which is our DFT code's difference from it on single points at a charge of −2, each with its own elements. That is because VASP's PAW files here are lighter."}, "values": {"host_band_gap_in_HSE06_eV": 5.08, "stable_charges": [3, 2, 1, 0, -1, -2], "transition_levels": [{"charges": "+3/+2", "above_valence_band_eV": 0.53, "below_conduction_band_eV": 4.56}, {"charges": "+2/+1", "above_valence_band_eV": 0.99, "below_conduction_band_eV": 4.1}, {"charges": "+1/0", "above_valence_band_eV": 1.06, "below_conduction_band_eV": 4.02}, {"charges": "0/-1", "above_valence_band_eV": null, "below_conduction_band_eV": null}, {"charges": "-1/-2", "rests_on": "the carrier's orbital in the distorted cell without it, which avoids self-interaction", "above_valence_band_eV": 2.6, "below_conduction_band_eV": 2.49, "kind": "hole localised at the defect"}], "formation_energy_with_fermi_level_at_valence_band_top_eV": {"+4": 3.48, "+3": 2.84, "+2": 3.37, "+1": 4.36, "0": 5.42, "-1": 7.28, "-2": 9.88, "-3": 15.44, "-4": 20.72}, "formation_energy_with_fermi_level_in_mid_gap_eV": 4.74, "growth_for_these_energies": {"favours_the_defect": "most", "chemical_potentials_from_elements_at_0_K_eV": {"Ag": 0.0, "Al": -2.23}, "in_equilibrium_with": ["the phases into which the crystal would decompose, in its place", "elemental Ag", "N₂ gas at 1000 K and 1 bar", "solid AlN from the Materials Project"]}, "unpaired_electrons": {"+3": 1, "+2": 0, "+1": null, "0": null, "-1": 1, "-2": 0}}, "bader_charges": {"method": "Bader's partition of r²SCAN's density in our DFT code, on VASP's structures and spins, in units of e. They are usually much smaller than formal charges.", "by_the_cell's_charge": {"+3": {"guest": 0.69, "atom_that_it_replaces": 2.5, "nearest_neighbours": [{"element": "N", "count": 4, "mean_charge": -1.53, "in_the_perfect_crystal": -2.45}]}, "+2": {"guest": 0.53, "atom_that_it_replaces": 2.5, "nearest_neighbours": [{"element": "N", "count": 4, "mean_charge": -1.64, "in_the_perfect_crystal": -2.45}]}, "+1": {"guest": 0.7, "atom_that_it_replaces": 2.5, "nearest_neighbours": [{"element": "N", "count": 4, "mean_charge": -1.93, "in_the_perfect_crystal": -2.45}]}, "0": {"guest": 0.63, "atom_that_it_replaces": 2.5, "nearest_neighbours": [{"element": "N", "count": 4, "mean_charge": -2.06, "in_the_perfect_crystal": -2.45}]}, "−2": {"guest": 0.28, "atom_that_it_replaces": 2.5, "nearest_neighbours": [{"element": "N", "count": 4, "mean_charge": -2.31, "in_the_perfect_crystal": -2.45}]}}}, "second_code": {"method": "Our DFT code repeated the stable states in r²SCAN as single points on VASP's structures and spins, with its own PAW files and its own energies of the elements. It then searched each for a lower electronic state, with the spin free and the atoms held. The structures, the band edges, any change in a larger supercell and any hydrogen-like estimate are taken from the first calculation, so those aren't checked. For a localised carrier only the closed shell at its structure was repeated, since its energy is taken from that.", "levels_above_valence_band": {"(+3/+2)": {"VASP_eV": 0.53, "dft_eV": 0.53, "difference_as_percent_of_the_gap": 0.0}, "(+2/+1)": {"VASP_eV": 0.99, "dft_eV": 1.04, "difference_as_percent_of_the_gap": 1.1}, "(+1/0)": {"VASP_eV": 1.06, "dft_eV": 1.06, "difference_as_percent_of_the_gap": -0.1}, "(−1/−2)": {"VASP_eV": 2.6, "dft_eV": 2.58, "difference_as_percent_of_the_gap": -0.4}}, "formation_energy_from_the_elements_in_mid_gap": {"VASP_eV": 7.01, "dft_eV": 6.97, "difference_as_percent": -0.6}, "search_by_charge": {"+3": "It found no state more than 0.05 eV lower.", "+2": "It found no state more than 0.05 eV lower.", "+1": "It found no state more than 0.05 eV lower.", "0": "It found no state more than 0.05 eV lower.", "−2": "It found no state more than 0.05 eV lower."}}, "g0w0": {"method": "Our DFT code ran G₀W₀ from r²SCAN, without spin–orbit coupling, on the host's own cell, with a k-mesh of 3×3×3, and on the defect's closed shells, with the supercell's 96 sites and one k-point. A closed shell's quasiparticle gives the level with the atoms held, and our own code corrects that for the cell's size, taking its charge as a point. VASP's energy of the relaxation that follows is added where an electron leaves, and subtracted where one arrives. A level that takes several electrons at once is the mean of its steps. These levels weren't converged in the cell's size or checked against measurements, and a d or f level can depend strongly on the functional from which G₀W₀ starts.", "host's_gap_eV": 5.84, "levels": {"(+3/+2)": {"r²SCAN's_level_as_percent_of_HSE06's_gap": 10, "G₀W₀'s_level_above_its_valence_band_eV": 0.51, "as_percent_of_its_gap": 9, "steps": [{"from_charge": 2, "to_charge": 3, "G₀W₀'s_level_with_the_atoms_held_eV": -0.12, "r²SCAN's_relaxation_energy_eV": 0.47, "change_in_a_larger_supercell_eV": 0.16}]}}}}, "HSE06": {"method": {"name": "HSE06 supercell at one k-point, with the atoms relaxed from where r²SCAN left them after a search in PBEsol, and also from where the other hybrid did, and corrected for its size, with r²SCAN's changes of energy in a larger supercell of 240 atoms", "program": "Our DFT code, after the semilocal runs in VASP 6.6.1, with our own scripts for the search, the relaxations and the size correction", "known_error": "As it's run here, against 33 measured levels of 4d and 5d metals on a site (21 in Si or Ge), this method was 0.12 eV off on average, or 10% of the gap (32% at worst), and mostly too high, where guessing mid-gap is 26% off. Any that it didn't find in the gap (6) count as at its edge. That passed our mark. The tests of the method as it's run here weren't blind: the calculation, and our rules for which values count, were refined after results on those cases had been seen, though nothing was fitted to them. It usually binds a localised hole less deeply than the study in r²SCAN does."}, "values": {"host_band_gap_eV": 5.04, "stable_charges": [3, 2, 0, -1, -2], "transition_levels": [{"charges": "+3/+2", "above_valence_band_eV": 0.18, "below_conduction_band_eV": 4.87}, {"charges": "+2/0", "above_valence_band_eV": 1.24, "below_conduction_band_eV": 3.81}, {"charges": "0/-1", "above_valence_band_eV": 1.69, "below_conduction_band_eV": 3.36}, {"charges": "-1/-2", "above_valence_band_eV": 2.2, "below_conduction_band_eV": 2.84}], "capture_of_a_carrier": {"charge_before": -1, "captures": "electron", "zero_phonon_line_eV": 2.84, "relaxation_energy_eV": 0.62, "mean_phonon_energy_meV": 82, "huang_rhys_factor": 7.6, "classical_barrier_to_nonradiative_capture_eV": 2.0, "emission_peak_if_radiative_eV": 2.22, "emission_width_at_300_K_eV": 0.55}}, "second_code": {"method": "For a random sample, VASP repeated this study in HSE06 with its own PAW files, from the same structures of r²SCAN's, which it relaxed. It shares the host's gap, the step from the supercell's k-point to the valence-band top, the permittivity and r²SCAN's changes in a larger supercell. It tried only the spins that r²SCAN had, and made no search for a lower state.", "levels_above_valence_band": {"(+3/+2)": {"dft_eV": 0.18, "VASP_eV": 0.19, "difference_as_percent_of_the_gap": 0.2}, "(+2/0)": {"dft_eV": 1.24, "VASP_eV": 1.19, "difference_as_percent_of_the_gap": -0.9}, "(0/−1)": {"dft_eV": 1.69, "VASP_eV": 1.7, "difference_as_percent_of_the_gap": 0.2}, "(−1/−2)": {"dft_eV": 2.2, "VASP_eV": 2.22, "difference_as_percent_of_the_gap": 0.3}}, "formation_energy_from_the_elements_in_mid_gap": {"dft_eV": 6.83, "VASP_eV": 6.85, "difference_as_percent": 0.3}}}, "DD-RSH-CAM": {"method": {"name": "DD-RSH-CAM supercell at one k-point, with the atoms relaxed from where r²SCAN left them after a search in PBEsol, and corrected for its size, with r²SCAN's changes of energy in a larger supercell of 240 atoms", "program": "Our DFT code, after the semilocal runs in VASP 6.6.1, with our own scripts for the search, the relaxations and the size correction", "known_error": "As it's run here, against 31 measured levels of 4d and 5d metals on a site (21 in Si or Ge), this method was 0.17 eV off on average, or 13% of the gap (32% at worst), and mostly too high, where guessing mid-gap is 25% off. Any that it didn't find in the gap (6) count as at its edge. That passed our mark. It gave no value for 2 more. The tests of the method as it's run here weren't blind: the calculation, and our rules for which values count, were refined after results on those cases had been seen, though nothing was fitted to them. Localised holes have come out over 1 eV too deep, which for Li in MgO is over 150% of the measured depth."}, "values": {"host_band_gap_eV": 5.89, "stable_charges": [3, 2, 0, -1, -2, -4], "transition_levels": [{"charges": "+3/+2", "above_valence_band_eV": 0.72, "below_conduction_band_eV": 5.17}, {"charges": "+2/0", "above_valence_band_eV": 1.97, "below_conduction_band_eV": 3.93}, {"charges": "0/-1", "above_valence_band_eV": 2.27, "below_conduction_band_eV": 3.62}, {"charges": "-1/-2", "above_valence_band_eV": 2.65, "below_conduction_band_eV": 3.24}, {"charges": "-2/-4", "above_valence_band_eV": 5.86, "below_conduction_band_eV": 0.03}], "capture_of_a_carrier": {"charge_before": -1, "captures": "electron", "zero_phonon_line_eV": 3.24, "relaxation_energy_eV": 0.68, "mean_phonon_energy_meV": 82, "huang_rhys_factor": 8.3, "classical_barrier_to_nonradiative_capture_eV": 2.41, "emission_peak_if_radiative_eV": 2.56, "emission_width_at_300_K_eV": 0.58}}, "second_code": {"method": "For a random sample, VASP repeated this study in DD-RSH-CAM with its own PAW files, from the same structures of r²SCAN's, which it relaxed. It shares the host's gap, the step from the supercell's k-point to the valence-band top, the permittivity and r²SCAN's changes in a larger supercell. It tried only the spins that r²SCAN had, and made no search for a lower state.", "levels_above_valence_band": {"(+3/+2)": {"dft_eV": 0.72, "VASP_eV": 0.74, "difference_as_percent_of_the_gap": 0.4}, "(+2/0)": {"dft_eV": 1.97, "VASP_eV": 1.85, "difference_as_percent_of_the_gap": -2.0}, "(0/−1)": {"dft_eV": 2.27, "VASP_eV": 2.29, "difference_as_percent_of_the_gap": 0.3}, "(−1/−2)": {"dft_eV": 2.65, "VASP_eV": 2.67, "difference_as_percent_of_the_gap": 0.2}, "(−2/−4)": {"dft_eV": 5.86, "VASP_eV": 5.85, "difference_as_percent_of_the_gap": -0.2}}}}}, "agreement": "The functionals r²SCAN, HSE06 and DD-RSH-CAM agree that this defect can turn positive (a donor level) or negative (an acceptor level), but not on its charges: in r²SCAN it is stable at a charge of +3, +2, +1, 0, −1 and −2; in HSE06 at +3, +2, 0, −1 and −2; in DD-RSH-CAM at +3, +2, 0, −1, −2 and −4. A level counts here however deep it is, and needn't dope the crystal. Of the levels that can be compared, (+3/+2) differs most: r²SCAN, HSE06 and DD-RSH-CAM put it 10%, 4% and 12% of the way up their gaps, and differ by 8% of the gap. Levels that aren't settled in r²SCAN are left out of this comparison, and may differ more. These results aren't independent: the hybrids start from r²SCAN's structures and spins, or from each other's, and try no other charge, and r²SCAN takes HSE06's band edges.", "formation_energy_from_the_elements_in_mid_gap": {"about": "The guest comes from its element at 0 K, and any atom that it replaces returns to its own, so no compound limits their chemical potentials. The Fermi level is in the middle of HSE06's gap, and each method has its own lowest charge there. The elements have r²SCAN's structures and magnetic orders in each method, but for weak moments and moves worth under 0.05 eV, and any change that r²SCAN found in a larger supercell is added in each. Unless it's noted otherwise, the r²SCAN and rev-vdW-DF2 values are VASP's, shifted by our DFT code's difference from it on single points in r²SCAN. The HSE06 value comes from the same code and supercells as its levels, with no dispersion forces. The rev-vdW-DF2 value comes from single points in VASP on r²SCAN's structures and spins, at each charge within 0.5 eV of the lowest in r²SCAN. HSE06's and rev-vdW-DF2's formation energies haven't been checked against measurements. The charge in mid-gap is −1 in r²SCAN, −2 in HSE06.", "r²SCAN": {"program": "VASP, shifted towards our DFT code", "charge": -1, "energy_eV": 6.97}, "HSE06": {"program": "our DFT code", "charge": -2, "energy_eV": 6.83, "by_charge_with_fermi_level_at_valence_band_top_eV": {"+3": 5.33, "+2": 5.5, "0": 7.98, "−1": 9.67, "−2": 11.87}}, "rev-vdW-DF2": {"no_value": "In r²SCAN the state in mid-gap has a localised carrier that this functional isn't expected to hold, so it wasn't run."}, "agreement": {"on_the_sign": "they agree", "spread_eV": 0.14, "spread_as_percent_of_the_mean_size": 2}}, "explaining_quantities": {"about": "These are for the first supercell, and the charges that came out stable, except those whose energy is only an estimate. Each functional relaxes from the last one's structure, and stops once it's predicted to gain under 8 meV more (16 in r²SCAN, after its first step), so distances may be a few hundredths of an Å off its own minimum, or still the last one's. One k-point can split bonds that should be equal, by as much as 6% for a soft centre in a narrow gap, and so a splitting of that size doesn't show a real distortion. A guest's move off its site may be false too. Orbitals are Kohn–Sham ones at the supercell's one k-point, which misses the band edges, and count from that functional's own valence-band top with no correction for the cell's charge, so they aren't transition levels. The nearest atoms needn't all be bonded.", "host_band_edges_on_r²SCAN's_structure_with_the_mean_potentials_aligned": {"r²SCAN": {"valence_band_top_eV": 0.0, "conduction_band_bottom_eV": 4.35}, "HSE06": {"valence_band_top_eV": -0.65, "conduction_band_bottom_eV": 4.43}}, "host_static_permittivity_in_r²SCAN_principal_values": [8.9, 9.5, 9.6], "r²SCAN": {"moments_and_shares": "within VASP's atomic spheres", "nearest_atoms_of_the_replaced_atom_Å": {"N": [1.85, 1.88, 1.93, 1.93]}, "by_charge": {"+3": {"nearest_atoms_Å": {"N": [2.06, 2.11, 2.11, 2.22]}, "guest_off_its_site_Å": 0.5, "largest_move_of_a_host_atom_Å": 1.32, "the_cell's_moment_μB": 1, "moment_on_the_guest_μB": 0.18, "highest_filled_orbital": {"eV": -0.05, "percent_on_the_guest": 23}, "lowest_empty_orbital": {"eV": 0.69, "percent_on_the_guest": 30}}, "+2": {"nearest_atoms_Å": {"N": [2.1, 2.11, 2.13, 2.22]}, "guest_off_its_site_Å": 0.31, "largest_move_of_a_host_atom_Å": 1.3, "the_cell's_moment_μB": 0, "highest_filled_orbital": {"eV": 0.53, "percent_on_the_guest": 31}, "lowest_empty_orbital": {"eV": 1.47, "percent_on_the_guest": 21}}, "+1": {"is_settled": false, "nearest_atoms_Å": {"N": [2.11, 2.13, 2.18, 2.19]}, "guest_off_its_site_Å": 0.09, "largest_move_of_a_host_atom_Å": 0.31, "the_cell's_moment_μB": 3, "moment_on_the_guest_μB": 0.49, "highest_filled_orbital": {"eV": -0.03, "percent_on_the_guest": 22}, "lowest_empty_orbital": {"eV": 0.76, "percent_on_the_guest": 24}}, "0": {"is_settled": false, "nearest_atoms_Å": {"N": [2.11, 2.12, 2.18, 2.2]}, "guest_off_its_site_Å": 0.23, "largest_move_of_a_host_atom_Å": 0.31, "the_cell's_moment_μB": 2, "moment_on_the_guest_μB": 0.41, "highest_filled_orbital": {"eV": 0.57, "percent_on_the_guest": 33}, "lowest_empty_orbital": {"eV": 1.16, "percent_on_the_guest": 30}}, "-1": {"nearest_atoms_Å": {"N": [2.13, 2.13, 2.2, 2.24]}, "guest_off_its_site_Å": 0.24, "largest_move_of_a_host_atom_Å": 0.32, "percent_of_the_trapped_carrier_on_the_guest": 47}, "-2": {"nearest_atoms_Å": {"N": [2.17, 2.17, 2.29, 2.33]}, "guest_off_its_site_Å": 0.3, "largest_move_of_a_host_atom_Å": 0.4, "the_cell's_moment_μB": 0, "highest_filled_orbital": {"eV": 1.44, "percent_on_the_guest": 38}, "lowest_empty_orbital": {"eV": 4.98, "percent_on_the_guest": 8}}}}, "HSE06": {"moments_and_shares": "Hirshfeld's and Voronoi's, in our DFT code", "nearest_atoms_of_the_replaced_atom_Å": {"N": [1.85, 1.88, 1.93, 1.93]}, "by_charge": {"+3": {"nearest_atoms_Å": {"N": [2.08, 2.09, 2.1, 2.21]}, "guest_off_its_site_Å": 0.49, "largest_move_of_a_host_atom_Å": 1.33, "the_cell's_moment_μB": 1, "moment_on_the_guest_μB": 0.2, "highest_filled_orbital": {"eV": -0.17, "percent_on_the_guest": 12}, "lowest_empty_orbital": {"eV": 1.41, "percent_on_the_guest": 21}}, "+2": {"nearest_atoms_Å": {"N": [2.09, 2.13, 2.13, 2.19]}, "guest_off_its_site_Å": 0.29, "largest_move_of_a_host_atom_Å": 1.32, "the_cell's_moment_μB": 0, "highest_filled_orbital": {"eV": 0.47, "percent_on_the_guest": 20}, "lowest_empty_orbital": {"eV": 2.52, "percent_on_the_guest": 14}}, "0": {"nearest_atoms_Å": {"N": [2.1, 2.11, 2.17, 2.18]}, "guest_off_its_site_Å": 0.23, "largest_move_of_a_host_atom_Å": 0.29, "the_cell's_moment_μB": 2, "moment_on_the_guest_μB": 0.45, "highest_filled_orbital": {"eV": 0.5, "percent_on_the_guest": 13}, "lowest_empty_orbital": {"eV": 1.91, "percent_on_the_guest": 20}}, "-1": {"nearest_atoms_Å": {"N": [2.12, 2.12, 2.2, 2.23]}, "guest_off_its_site_Å": 0.25, "largest_move_of_a_host_atom_Å": 0.31, "the_cell's_moment_μB": 1, "moment_on_the_guest_μB": 0.3, "highest_filled_orbital": {"eV": 1.09, "percent_on_the_guest": 19}, "lowest_empty_orbital": {"eV": 2.23, "percent_on_the_guest": 30}}, "-2": {"nearest_atoms_Å": {"N": [2.18, 2.18, 2.26, 2.3]}, "guest_off_its_site_Å": 0.25, "largest_move_of_a_host_atom_Å": 0.39, "the_cell's_moment_μB": 0, "highest_filled_orbital": {"eV": 1.42, "percent_on_the_guest": 25}, "lowest_empty_orbital": {"eV": 5.68, "percent_on_the_guest": 4}}}}, "DD-RSH-CAM": {"moments_and_shares": "Hirshfeld's and Voronoi's, in our DFT code", "nearest_atoms_of_the_replaced_atom_Å": {"N": [1.85, 1.88, 1.93, 1.93]}, "by_charge": {"+3": {"nearest_atoms_Å": {"N": [2.11, 2.12, 2.15, 2.24]}, "guest_off_its_site_Å": 0.5, "largest_move_of_a_host_atom_Å": 1.34, "the_cell's_moment_μB": 1, "moment_on_the_guest_μB": 0.15, "highest_filled_orbital": {"eV": -0.15, "percent_on_the_guest": 12}, "lowest_empty_orbital": {"eV": 2.51, "percent_on_the_guest": 17}}, "+2": {"nearest_atoms_Å": {"N": [2.1, 2.14, 2.18, 2.2]}, "guest_off_its_site_Å": 0.31, "largest_move_of_a_host_atom_Å": 1.34, "the_cell's_moment_μB": 0, "highest_filled_orbital": {"eV": 0.48, "percent_on_the_guest": 17}, "lowest_empty_orbital": {"eV": 3.64, "percent_on_the_guest": 12}}, "0": {"nearest_atoms_Å": {"N": [2.11, 2.11, 2.2, 2.22]}, "guest_off_its_site_Å": 0.24, "largest_move_of_a_host_atom_Å": 0.3, "the_cell's_moment_μB": 2, "moment_on_the_guest_μB": 0.39, "highest_filled_orbital": {"eV": 0.66, "percent_on_the_guest": 12}, "lowest_empty_orbital": {"eV": 3.04, "percent_on_the_guest": 17}}, "-1": {"nearest_atoms_Å": {"N": [2.13, 2.13, 2.2, 2.24]}, "guest_off_its_site_Å": 0.24, "largest_move_of_a_host_atom_Å": 0.31, "the_cell's_moment_μB": 1, "moment_on_the_guest_μB": 0.29, "highest_filled_orbital": {"eV": 1.16, "percent_on_the_guest": 17}, "lowest_empty_orbital": {"eV": 3.21, "percent_on_the_guest": 29}}, "-2": {"nearest_atoms_Å": {"N": [2.2, 2.2, 2.26, 2.3]}, "guest_off_its_site_Å": 0.21, "largest_move_of_a_host_atom_Å": 0.42, "the_cell's_moment_μB": 0, "highest_filled_orbital": {"eV": 1.4, "percent_on_the_guest": 22}, "lowest_empty_orbital": {"eV": 6.59, "percent_on_the_guest": 3}}, "-4": {"nearest_atoms_Å": {"N": [2.19, 2.19, 2.25, 2.29]}, "guest_off_its_site_Å": 0.25, "largest_move_of_a_host_atom_Å": 0.39, "the_cell's_moment_μB": 0, "highest_filled_orbital": {"eV": 3.35, "percent_on_the_guest": 0}, "lowest_empty_orbital": {"eV": 6.65, "percent_on_the_guest": 5}}}}}, "structure": {"host": {"relaxed_in": "r²SCAN", "relaxed_by": "our DFT code", "cell": {"a": 9.766, "b": 6.092, "c": 7.183, "beta": 132.7}, "sites": [["Al", "2a", 0, 0, 0], ["Al", "2a", 0.0951, 0, 0.6771], ["Al", "2a", 0.5158, 0, 0.004], ["Al", "4b", 0.2637, 0.2519, 0.5113], ["Al", "4b", 0.3422, 0.2447, 0.1726], ["B", "2a", 0.5887, 0, 0.6741], ["N", "2a", 0.3234, 0, 0.0039], ["N", "2a", 0.4203, 0, 0.671], ["N", "2a", 0.7938, 0, 0.9766], ["N", "2a", 0.9055, 0, 0.6749], ["N", "4b", 0.0727, 0.2707, 0.5221], ["N", "4b", 0.1504, 0.2458, 0.1743]], "starting_structure": "an ordered model of a disordered alloy, made by putting other elements into a structure from the Materials Project or the Crystallography Open Database and relaxing it with the learned potential PET-OMat"}, "defect_in_r²SCAN": {"supercell_vectors_Å": [[9.766, 0.0, 0.005], [4.883, -9.137, 0.003], [-0.018, 0.0, -10.558]], "the_16_nearest_atoms_from_the_guest_by_charge_Å": {"+3": [["N", 1.26, 1.31, 0.98], ["N", -2.06, 0.28, -0.36], ["N", 0.91, -1.34, -1.35], ["N", 1.15, 1.89, -0.19], ["Al", 0.16, -2.74, -0.38], ["Al", -2.31, 0.37, 1.49], ["N", -1.46, -1.2, 2.29], ["B", -0.02, -1.6, 2.52], ["Al", -2.38, -1.26, -1.32], ["N", 0.68, -2.56, 1.53], ["Al", -2.19, 1.87, -1.29], ["Al", 0.19, 2.17, 2.34], ["N", -1.71, -2.69, -0.35], ["Al", 0.15, -1.18, -3.01], ["Al", 2.79, -1.2, -1.26], ["Al", 3.0, 0.46, 1.37]], "+2": [["N", 1.1, -1.52, -0.96], ["N", 1.28, 1.67, 0.22], ["N", -2.12, 0.11, 0.09], ["N", 1.35, 1.08, 1.4], ["Al", -2.27, -1.44, -0.89], ["Al", -2.13, 1.7, -0.86], ["Al", 0.31, -2.86, 0.03], ["Al", -2.18, 0.18, 1.91], ["Al", 0.29, -1.4, -2.57], ["N", -1.58, -2.87, 0.06], ["N", -1.55, -1.38, -2.58], ["Al", 2.92, -1.39, -0.84], ["N", -1.35, -1.39, 2.72], ["Al", 0.3, 1.95, 2.74], ["Al", 0.29, 3.37, 0.26], ["N", -1.35, 1.66, -2.64]], "+1, not settled": [["N", 0.68, -1.71, -1.04], ["N", -2.13, -0.04, -0.04], ["N", 0.57, -0.21, 2.09], ["N", 0.5, 1.71, -1.27], ["N", 2.93, 0.01, -0.03], ["Al", 2.39, 1.52, -0.98], ["Al", -2.44, 1.53, -0.97], ["Al", 2.49, -0.04, 1.78], ["Al", -0.06, -3.06, -0.03], ["Al", -0.05, 1.53, 2.65], ["Al", -2.5, -0.02, 1.78], ["B", -0.08, -1.59, 2.66], ["Al", -0.06, 3.1, -0.04], ["Al", -0.06, -1.54, -2.71], ["Al", 2.54, -1.56, -0.95], ["B", -0.1, 1.54, -2.75]], "0, not settled": [["N", 0.5, -0.36, 2.02], ["N", 0.42, 1.58, -1.35], ["N", 0.61, -1.8, -1.08], ["N", -2.19, -0.15, -0.1], ["N", 2.87, -0.1, -0.09], ["Al", 2.29, 1.41, -1.05], ["Al", -0.09, 1.37, 2.59], ["Al", 2.38, -0.18, 1.73], ["Al", -0.1, 2.97, -0.14], ["Al", -2.48, 1.42, -1.03], ["Al", -2.54, -0.14, 1.72], ["B", -0.12, -1.68, 2.63], ["Al", 2.47, -1.66, -1.0], ["Al", -0.11, -3.16, -0.07], ["B", -0.14, 1.46, -2.8], ["Al", -0.11, -1.63, -2.75]], "-1": [["N", 0.53, -0.38, 2.03], ["N", 0.46, 1.57, -1.37], ["N", -2.19, -0.16, -0.09], ["N", 0.67, -1.83, -1.11], ["Al", -0.06, 1.33, 2.55], ["Al", 2.32, 1.37, -1.06], ["Al", -0.07, 2.93, -0.15], ["N", 2.93, -0.13, -0.1], ["Al", 2.41, -0.21, 1.7], ["Al", -2.46, 1.38, -1.03], ["Al", -2.51, -0.16, 1.7], ["B", -0.08, -1.69, 2.61], ["B", -0.1, 1.43, -2.8], ["Al", -0.05, -3.15, -0.12], ["Al", 2.47, -1.7, -1.01], ["Al", -0.05, -1.68, -2.73]], "-2": [["N", 0.54, 1.55, -1.42], ["N", 0.61, -0.43, 2.04], ["N", 0.7, -1.87, -1.13], ["N", -2.31, -0.26, -0.13], ["Al", -0.01, 1.27, 2.5], ["Al", -0.02, 2.84, -0.18], ["Al", 2.35, 1.28, -1.07], ["Al", -2.43, 1.3, -1.05], ["Al", 2.44, -0.26, 1.64], ["Al", -2.47, -0.22, 1.65], ["N", 3.05, -0.2, -0.13], ["B", -0.03, -1.73, 2.58], ["B", -0.06, 1.37, -2.82], ["Al", -0.01, -3.2, -0.15], ["Al", 2.51, -1.74, -1.04], ["Al", -0.02, -1.73, -2.75]]}}}, "notes": {"on all the methods": ["Charges from +4 to −4 were calculated, in a supercell of 96 atoms whose images lie 9.8 Å apart. There, at one mean-value k-point, away from Γ, VASP relaxed 212 defect structures with PBEsol, and then, with r²SCAN, the best at each charge that the defect held. A relaxation stops, often at its first step in the second functional, once it is predicted to gain under 4 meV more in the first or 8 meV in the second (16 after its first step), and that gain is counted. One that runs out of steps may have up to 50 meV left. The size correction (after Kumagai and Oba) uses a static permittivity of 8.9 to 9.6 by axis. Of the structures in PBEsol, 52 began from random distortions on the reported site, at charges of +3, +2, +1, 0, −1, −2 and −3, and ten of these came to no usable end. Where PBEsol left other forms near the best there, the lowest few were relaxed in r²SCAN too. Last, nine in PBEsol began from the best structure of a nearby charge. That stage found no clearly lower state that is counted. Since the first supercell's size can decide between close structures, one more of them, at a charge of +2, was relaxed in r²SCAN in a larger one too. No clearly lower state came of that. Each of three sites of Al had its own search through the charges. The numbers here are for the site Al5, on which the defect costs least in PBEsol at a charge of −2. Of the five sites that Al has, only three were calculated.", "The levels on the other sites are only for information, and are from r²SCAN's energies in the first supercell, counted from HSE06's valence-band top. On Al4 it costs 0.52 eV more in mid-gap, and has (+2/+1) at 0.11 eV; (+1/0) at 1.20 eV; (0/−1) unsettled at 1.80 eV; (−1/−2) at 2.82 eV, though not all of that is settled. On Al3 it costs 0.89 eV more in mid-gap, and has (+2/+1) at 0.33 eV; (+1/0) at 1.18 eV; (0/−1) at 2.02 eV; (−1/−2) at 3.05 eV.", "Only the nearest neighbours are listed, so longer bonds may be left out.", "An element's sites are numbered in the order in which the structure lists them.", "Every value leaves out spin–orbit coupling, which in r²SCAN hardly changes the host's gap.", "The host was relaxed with its symmetry kept. On a coarser k-mesh that both codes took, VASP's gap with the supercell's PAW files differs from our DFT code's in HSE06 by −0.005 eV (−0.1%), and in DD-RSH-CAM by −0.019 eV (−0.3%).", "DD-RSH-CAM's share of exact exchange comes from the electronic permittivity in r²SCAN, and wasn't made self-consistent. Fitted to the screening in the random-phase approximation on r²SCAN's bands, its inverse range is 1.45 Å⁻¹.", "The search can still miss a lower structure. In 91 settled defects of a random sample, twelve further random starting structures at each charge that they held lowered the least energy at some Fermi level by over 0.1 eV in 11, in r²SCAN's first supercell. The median of those falls was 0.4 eV (17% of the gap), and the largest 1.9 eV. Counting unstable charges too, 27 of 424 states fell by over 0.1 eV. This record's values include no such further random structures.", "To scale any error here, 0.1 eV is 2% of this crystal's gap in HSE06. The tests and other runs of ours that the methods' notes cite mostly used earlier builds of the programs."], "on r²SCAN": ["Aligned by the mean electrostatic potential, HSE06's valence-band top lies 0.65 eV below r²SCAN's, and its conduction-band bottom 0.08 eV above r²SCAN's, whose gap is 4.35 eV with the supercell's settings. Unless it is said below, a deep level stays put while those edges move, so its depth changes by that edge's shift.", "With r²SCAN, VASP also relaxed the states that are stable or nearly so in a larger supercell, of 240 atoms whose images lie 14.4 Å apart, and corrected them likewise. That changed their energies by +0.03 eV at +3, +0.19 eV at +2, −0.03 eV at +1, −0.03 eV at 0, −0.04 eV at −1, −0.01 eV at −1 with the hole trapped and −0.11 eV at −2. The results include those changes, while the structures and the relaxation that follows a capture are the first cell's. Any other charge takes the change of the nearest one that was repeated without a trapped carrier. Counting from the valence-band top, the first cell alone gave (+3/+2) at 0.37 eV; (+2/0) at 1.14 eV; (0/−1) unsettled at 1.84 eV; (−1/−2) at 2.70 eV. A still larger cell might move (+3/+2), (+2/+1) and (−1/−2) by up to as much again, either way.", "The level (0/−1) isn't settled, since if the localised hole comes out too deep, it comes out too near the valence band. The crossing (0/−2) doesn't depend on that, and lies 2.23 eV above the valence-band top. At the level (−1/−2) the hole is localised on a single Ag (one with 4 N neighbours). Its energy is taken from the orbital that it empties, in the distorted cell with that orbital filled, since r²SCAN would spread it out, and moves with the valence-band top from r²SCAN to HSE06.", "At a charge of −2, it has 4 N at 2.17 to 2.33 Å, where Al had 4 N at 1.85 to 1.93 Å, and lies 0.3 Å off the site. At a charge of 0, with two unpaired electrons and 63% of the atoms' spin on one Ag and two N, it has 4 N at 2.11 to 2.20 Å, where Al had 4 N at 1.85 to 1.93 Å. At a charge of +1, with three unpaired electrons and 78% of the atoms' spin on one Ag and four N, it has 4 N at 2.11 to 2.19 Å, where Al had 4 N at 1.85 to 1.93 Å. At a charge of +2, it has 4 N at 2.10 to 2.22 Å, where Al had 4 N at 1.85 to 1.93 Å, and lies 0.3 Å off the site, and 2 N atoms have moved 1.3 Å off their sites, and two N have formed a bond of 1.32 Å. At a charge of +3, with one unpaired electron and 74% of the atoms' spin on two N and one Ag, it has 4 N at 2.06 to 2.22 Å, where Al had 4 N at 1.85 to 1.93 Å, and lies 0.5 Å off the site, and 2 N atoms have moved 1.3 Å off their sites, and two N have formed a bond of 1.32 Å. At a charge of −1 the defect has the localised hole. 47% of its orbital is on one Ag, with 35% in all on three N nearby. The Ag's 4 bonds to N, of 2.17 to 2.33 Å, shorten by between 0.04 and 0.13 Å.", "At a charge of +4 it or the atoms near it can rearrange, but the best such structure that was found misses being stable by 0.64 eV where it comes nearest: it has 3 N at 1.96 to 2.08 Å, where Al had 4 N at 1.85 to 1.93 Å (of which 1 N is now 2.47 Å away), and lies 0.6 Å off the site, and 2 N atoms have moved 1.3 to 1.4 Å off their sites, and two N have formed a bond of 1.25 Å.", "These energies put the crystal 135 meV per atom above its competing phases of other formulas, so it is taken as level with them, which narrows the chemical potentials' range or fixes them.", "The following capture's numbers are only for information, and aren't settled, since the carrier is loosely trapped, and in an earlier test in GaN such a one's emission came out 0.8 eV too low, or 23% of its gap. At a charge of −1 the defect can capture an electron from the conduction-band bottom, which frees 2.49 eV. The atoms then move, by 1.3 amu^½ Å in mass-weighted distance, and give 0.60 eV to phonons, so the emission peaks at 1.88 eV. Of that relaxation, 0.23 eV is the correction for the cell's size, mostly for the ions' polarisation beyond it. The motion and its forces are only those within the cell. By the forces that set off that motion, the phonons' mean energy is 82 meV, and so the Huang–Rhys factor is 7.3. That makes the band 0.53 eV wide at half its height in the cold, and 0.55 eV at 300 K. The two states' parabolas cross 1.5 eV up, which is the classical barrier to capture without light. Any error in HSE06's gap passes into these energies.", "At a charge of 0 at least one starting structure didn't settle, or moved atoms too far out for this cell, and is left out. Where Ag has a partly filled d or f shell, its levels are less sure, since r²SCAN misplaces such a shell. The spin isn't settled, since in the first supercell, with one unpaired electron the charge of +1 lies only about 0.01 eV higher than with three; and with no unpaired electrons the charge of 0 lies only about 0.14 eV higher than with two.", "These numbers aren't settled, and are only for information. Counted from the valence-band top, the runs put the level (0/−1) at 1.86 eV.", "N₂ is taken as no richer than at 1000 K and 1 bar, and all else is at 0 K. With the Fermi level less than 0.14 eV below the conduction-band bottom its energy is below zero, so it would form until it had pushed the Fermi level back. No growth is in equilibrium with so unstable a crystal. ", "The size correction reaches 3.2 eV in the first supercell, so the energy at a charge of +4, +3 and −4 is less sure. The level (+3/+2) lies inside r²SCAN's own valence band, and would leave the gap if it moved with that edge to HSE06's. In GaN, two holes that spread as far over their neighbours as this one still came out about 0.2 eV too deep, or 6% of its gap, in the larger supercell. The charge +1 is stable by only 0.04 eV, which is within this method's error, so it may not be stable at all. HSE06 often makes so wide a gap too narrow, by a few tenths of an eV or, in the widest, by over 2 eV, so levels may lie further from one edge or both than is given, and one just inside the true gap may be missed. The edges' error also passes into the formation energies of charged states, and of those with a shallow or localised carrier.", "The chemical potentials rest on energies at 0 K in r²SCAN, by our DFT code, of the elements, the host and any competing phases, each relaxed within its symmetry and searched for lower magnetic states in small cells. Those phases were picked from lists of known and predicted crystals by earlier calculations and learned potentials' estimates, so one may have been missed. Unmeasured cells that seem to be only the host with a little of the guest weren't counted."], "on HSE06": ["Our DFT code then relaxed the perfect cell and 13 of the defect's structures in HSE06, on the same lattice. The perfect cell's atoms moved by up to 0.01 Å, which gained 0.01 eV, and the defect's structures were given the same moves beforehand. The valence-band top and the gap of 5.04 eV are HSE06's by our DFT code for the crystal's own cell, whose atoms were relaxed likewise, but on a k-mesh and with its symmetry kept. That narrowed the gap by 0.04 eV.", "At each structure's end our DFT code searched for a lower electronic state, with the net spin free. The atoms were held in that search, so it can miss a state that is lower only once they have moved. For the states that count it found none more than 0.03 eV lower.", "At a charge of +4 the defect was also relaxed from the structure and spin that it has in DD-RSH-CAM, which gave the state that counts, whose gain on relaxing is from there.", "With r²SCAN, VASP also relaxed the states that are stable or nearly so in a larger supercell, of 240 atoms whose images lie 14.4 Å apart, and corrected them likewise. That changed their energies by +0.03 eV at +3, +0.19 eV at +2, −0.03 eV at +1, −0.03 eV at 0, −0.01 eV at −1 and −0.11 eV at −2. HSE06 wasn't run in that cell, and its energies at those charges are given the same changes. A still larger cell might move a level by up to as much again, either way. Any other charge takes the change of the nearest one that was repeated without a trapped carrier. Where its own hole is spread and not trapped, that state takes the change of the one without it.", "As the Fermi level rises through the gap, the defect's charge goes from +3 to +2, then 0, then −1, then −2. (+3/+2) lies 0.18 eV above the valence-band top and 4.87 eV below the conduction-band bottom. (+2/0) lies 1.24 eV above the valence-band top and 3.81 eV below the conduction-band bottom. It takes more than one electron at once (negative U), and there the charge +1 lies 0.38 eV higher. (0/−1) lies 1.69 eV above the valence-band top and 3.36 eV below the conduction-band bottom. (−1/−2) lies 2.20 eV above the valence-band top and 2.84 eV below the conduction-band bottom.", "Counting from the valence-band top, the study from r²SCAN's energies, in HSE06's gap of 5.08 eV on r²SCAN's structure, has (+3/+2) at 0.53 eV; (+2/+1) at 0.99 eV; (+1/0) at 1.06 eV; (0/−1) unsettled at 1.86 eV; (−1/−2) at 2.60 eV. That study's energy at a charge of −1 isn't plain r²SCAN's, whose self-interaction tends to spread a carrier. The trapped hole's energy is taken from its orbital, as calculated in the same structure without that carrier.", "At a charge of −2, it has 4 N at 2.18 to 2.30 Å, where Al had 4 N at 1.85 to 1.93 Å, and lies 0.3 Å off the site. At a charge of −1, with one unpaired electron and 75% of the atoms' spin on one Ag and three N, it has 4 N at 2.12 to 2.23 Å, where Al had 4 N at 1.85 to 1.93 Å. At a charge of 0, with two unpaired electrons and 60% of the atoms' spin on one Ag and two N, it has 4 N at 2.10 to 2.18 Å, where Al had 4 N at 1.85 to 1.93 Å. At a charge of +2, it has 4 N at 2.09 to 2.19 Å, where Al had 4 N at 1.85 to 1.93 Å, and lies 0.3 Å off the site, and 2 N atoms have moved 1.3 Å off their sites, and two N have formed a bond of 1.30 Å. At a charge of +3, with one unpaired electron and 59% of the atoms' spin on one N and one Ag, it has 4 N at 2.08 to 2.21 Å, where Al had 4 N at 1.85 to 1.93 Å, and lies 0.5 Å off the site, and 2 N atoms have moved 1.3 Å off their sites, and two N have formed a bond of 1.30 Å.", "At a charge of +4 it can rearrange, but the best such structure that was found misses being stable by 0.74 eV where it comes nearest: it has 3 N at 2.06 to 2.18 Å, where Al had 4 N at 1.85 to 1.93 Å (of which 1 N is now 2.57 Å away), and lies 0.9 Å off the site, and 2 N atoms have moved 1.2 to 1.4 Å off their sites, and two N have formed a bond of 1.18 Å.", "The defect's own relaxation in HSE06 gained 0.06 eV at +4, 0.04 eV at +3, 0.05 eV at +2, 0.01 eV at +1, 0.01 eV at 0, 0.01 eV at −1, 0.02 eV at −2, 0.02 eV at −3 and 0.02 eV at −4. With self-interaction taken out, the study in r²SCAN traps a hole 2.60 eV from the valence-band top, at a charge of −1. Methods can differ by half an eV or more on such a carrier, even on one structure.", "At a charge of −1 the defect can capture an electron from the conduction-band bottom, which frees 2.84 eV. The atoms then move, by 1.4 amu^½ Å in mass-weighted distance, and give 0.62 eV to phonons, so the emission peaks at 2.22 eV. Of that relaxation, 0.23 eV is the correction for the cell's size, mostly for the ions' polarisation beyond it. The motion and its forces are only those within the cell. By the forces that set off that motion, the phonons' mean energy is 82 meV, and so the Huang–Rhys factor is 7.6. That makes the band 0.53 eV wide at half its height in the cold, and 0.55 eV at 300 K. The two states' parabolas cross 2.0 eV up, which is the classical barrier to capture without light. Any error in HSE06's gap passes into these energies. Stiff modes rule the phonons' mean energy, so the Huang–Rhys factor is a lower bound. This isn't the light of a transition within Ag's own d or f shells, which wasn't calculated. This hybrid's light, as it's calculated here, wasn't checked against measurement.", "At a charge of 0 at least one starting structure didn't settle, or moved atoms too far out for this cell, and is left out. Where Ag has a partly filled d or f shell, its levels are less sure, since its starting structures and spins come from semilocal functionals, and a hybrid too can misplace such a shell. That near the valence-band top, and at so high a charge, (+3/+2) may not lie in the gap at all, given the error of the correction for the cell's size.", "HSE06 often makes so wide a gap too narrow, by a few tenths of an eV or, in the widest, by over 2 eV, so levels may lie further from one edge or both than is given, and one just inside the true gap may be missed.", "The search can miss holes that are trapped on separate anions, and the hybrid was given a further start for them only where its notes say so, on one choice of atoms. So a state with several holes may lie lower than any here, by some tenths of an eV or more, which would move or add levels on the valence band's side."], "on DD-RSH-CAM": ["Our DFT code then relaxed the perfect cell and twelve of the defect's structures in DD-RSH-CAM, on the same lattice. The perfect cell's atoms hardly moved. The valence-band top and the gap of 5.89 eV are DD-RSH-CAM's by our DFT code for the crystal's own cell, whose atoms were relaxed likewise, but on a k-mesh and with its symmetry kept. That hardly changed the gap. DD-RSH-CAM's share of exact exchange falls from 100% at short range to 23% at long range, which is the inverse of the crystal's electronic permittivity, and is half way between at 0.3 Å.", "At each structure's end our DFT code searched for a lower electronic state, with the net spin free. The atoms were held in that search, so it can miss a state that is lower only once they have moved. At a charge of +4 the state that counts is that search's, with opposed moments and no net spin, and lies 0.72 eV below the state with no net spin from which the search began, which is part of its gain on relaxing.", "With r²SCAN, VASP also relaxed the states that are stable or nearly so in a larger supercell, of 240 atoms whose images lie 14.4 Å apart, and corrected them likewise. That changed their energies by +0.03 eV at +3, +0.19 eV at +2, −0.03 eV at +1, −0.03 eV at 0, −0.01 eV at −1 and −0.11 eV at −2. DD-RSH-CAM wasn't run in that cell, and its energies at those charges are given the same changes. A still larger cell might move a level by up to as much again, either way. Any other charge takes the change of the nearest one that was repeated without a trapped carrier. Where its own hole is spread and not trapped, that state takes the change of the one without it.", "As the Fermi level rises through the gap, the defect's charge goes from +3 to +2, then 0, then −1, then −2, then −4. (+3/+2) lies 0.72 eV above the valence-band top and 5.17 eV below the conduction-band bottom. (+2/0) lies 1.97 eV above the valence-band top and 3.93 eV below the conduction-band bottom. It takes more than one electron at once (negative U), and there the charge +1 lies 0.40 eV higher. (0/−1) lies 2.27 eV above the valence-band top and 3.62 eV below the conduction-band bottom. (−1/−2) lies 2.65 eV above the valence-band top and 3.24 eV below the conduction-band bottom. (−2/−4) lies 5.86 eV above the valence-band top and 0.03 eV below the conduction-band bottom. It takes more than one electron at once (negative U), and there the charge −3 lies 0.19 eV higher.", "Counting from the valence-band top, the study from r²SCAN's energies, in HSE06's gap of 5.1 eV, has (+3/+2) at 0.53 eV; (+2/+1) at 0.99 eV; (+1/0) at 1.06 eV; (0/−1) unsettled at 1.86 eV; (−1/−2) at 2.60 eV. That puts (+3/+2) 4.56 eV, (+2/+1) 4.10 eV, (+1/0) 4.02 eV and (−1/−2) 2.49 eV below HSE06's conduction-band bottom. That study's energy at a charge of −1 isn't plain r²SCAN's, whose self-interaction tends to spread a carrier. The trapped hole's energy is taken from its orbital, as calculated in the same structure without that carrier.", "At a charge of −2, it has 4 N at 2.20 to 2.30 Å, where Al had 4 N at 1.85 to 1.93 Å. At a charge of −1, with one unpaired electron and 68% of the atoms' spin on one Ag and two N, it has 4 N at 2.13 to 2.24 Å, where Al had 4 N at 1.85 to 1.93 Å. At a charge of 0, with two unpaired electrons and 63% of the atoms' spin on two N and one Ag, it has 4 N at 2.11 to 2.22 Å, where Al had 4 N at 1.85 to 1.93 Å. At a charge of −4, it has 4 N at 2.19 to 2.29 Å, where Al had 4 N at 1.85 to 1.93 Å, and lies 0.3 Å off the site. At a charge of +2, it has 4 N at 2.10 to 2.20 Å, where Al had 4 N at 1.85 to 1.93 Å, and lies 0.3 Å off the site, and 2 N atoms have moved 1.3 Å off their sites, and two N have formed a bond of 1.28 Å.", "At a charge of +4 it can rearrange, but the best such structure that was found misses being stable by 0.07 eV where it comes nearest: it has 3 N at 2.11 to 2.21 Å, where Al had 4 N at 1.85 to 1.93 Å (of which 1 N is now 2.58 Å away), and lies 0.9 Å off the site, and 2 N atoms have moved 1.2 to 1.4 Å off their sites, and two N have formed a bond of 1.17 Å.", "The defect's own relaxation in DD-RSH-CAM gained 0.80 eV at +4, 0.10 eV at +3, 0.09 eV at +2, 0.03 eV at +1, 0.02 eV at 0, 0.01 eV at −1, 0.03 eV at −2, 0.04 eV at −3 and 0.05 eV at −4. With self-interaction taken out, the study in r²SCAN traps a hole 2.60 eV from the valence-band top, at a charge of −1. Methods can differ by half an eV or more on such a carrier, even on one structure.", "At a charge of −1 the defect can capture an electron from the conduction-band bottom, which frees 3.24 eV. The atoms then move, by 1.5 amu^½ Å in mass-weighted distance, and give 0.68 eV to phonons, so the emission peaks at 2.56 eV. Of that relaxation, 0.24 eV is the correction for the cell's size, mostly for the ions' polarisation beyond it. The motion and its forces are only those within the cell. By the forces that set off that motion, the phonons' mean energy is 82 meV, and so the Huang–Rhys factor is 8.3. That makes the band 0.56 eV wide at half its height in the cold, and 0.58 eV at 300 K. The two states' parabolas cross 2.4 eV up, which is the classical barrier to capture without light. Any error in DD-RSH-CAM's gap passes into these energies. Stiff modes rule the phonons' mean energy, so the Huang–Rhys factor is a lower bound. This isn't the light of a transition within Ag's own d or f shells, which wasn't calculated. This hybrid's light, as it's calculated here, wasn't checked against measurement.", "At a charge of 0 at least one starting structure didn't settle, or moved atoms too far out for this cell, and is left out. Where Ag has a partly filled d or f shell, its levels are less sure, since its starting structures and spins come from semilocal functionals, and a hybrid too can misplace such a shell. That near the conduction-band bottom, and at so high a charge, (−2/−4) may not lie in the gap at all, given the error of the correction for the cell's size.", "In the study in r²SCAN, the last electron at a charge of −4 is bound hardly more deeply, if at all, than one that traps itself in the perfect crystal, which gains perhaps 0.32 eV with its self-interaction avoided. So it may belong or pass to the host, and that charge may not be stable.", "The search can miss holes that are trapped on separate anions, and the hybrid was given a further start for them only where its notes say so, on one choice of atoms. So a state with several holes may lie lower than any here, by some tenths of an eV or more, which would move or add levels on the valence band's side."]}, "run_times": ["HSE06 single point, with a search for lower states, in our DFT code, 2 runs (96 atoms): 156 to 230 s each on 8 vCPUs (AMD EPYC, Intel Xeon).", "HSE06 relaxation, with a search for lower states, in our DFT code, 14 runs (96 atoms): 151 to 2,496 s each on 8 vCPUs (AMD EPYC, Intel Xeon).", "HSE06 band edges of the host in our DFT code (16 atoms): 18 s on 16 vCPUs (AMD EPYC).", "HSE06 relaxation of the host's own cell in our DFT code (16 atoms): 50 s on 8 vCPUs (AMD EPYC).", "HSE06 band edges of the host in our DFT code (16 atoms): 128 s on 8 vCPUs (Intel Xeon).", "DD-RSH-CAM single point, with a search for lower states, in our DFT code, 2 runs (96 atoms): 163 to 243 s each on 8 vCPUs (AMD EPYC, Intel Xeon).", "DD-RSH-CAM relaxation, with a search for lower states, in our DFT code, 13 runs (96 atoms): 151 to 3,590 s each on 8 vCPUs (AMD EPYC, Intel Xeon).", "DD-RSH-CAM band edges of the host in our DFT code (16 atoms): 27 s on 16 vCPUs (AMD EPYC).", "DD-RSH-CAM relaxation of the host's own cell in our DFT code (16 atoms): 93 s on 8 vCPUs (AMD EPYC).", "DD-RSH-CAM band edges of the host in our DFT code (16 atoms): 83 s on 8 vCPUs (AMD EPYC).", "HSE06 single point of a reference in our DFT code, 2 runs (1 atoms): 12 to 20 s each on 8 vCPUs (AMD EPYC).", "r²SCAN single point, with a search for lower states, in our DFT code, 7 runs (96 atoms): 30 to 212 s each on 8 vCPUs (AMD EPYC, Intel Xeon).", "r²SCAN single point of a reference in our DFT code, 2 runs (1 atoms): 3 to 7 s each on 8 vCPUs (AMD EPYC).", "G₀W₀ of the host in our DFT code (16 atoms): 20 s on 16 vCPUs (AMD EPYC).", "G₀W₀ of a doped supercell in our DFT code (96 atoms): 45 s on 16 vCPUs (AMD EPYC)."]}